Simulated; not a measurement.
{"material": "amorphous P₀.₆Hf₀.₄O₁.₆₇N₀.₄₂ on GaN", "family": "amorphous insulators on GaN and silicon carbide", "design": {"channel": "GaN", "host": "P", "guest": "Hf", "share": 0.4, "nitrogen": 0.2}, "what": "one periodic stack of amorphous P₀.₆Hf₀.₄O₁.₆₇N₀.₄₂ and GaN(0001), with two interfaces", "formula": "Ga120Hf15H18N138O67P22", "method": "Quenched from the melt with the learned potential PET-MAD, and partly relaxed in r²SCAN with the channel's inner planes held. The barriers use this stack's line-up, HSE06 edges for the channel, and dielectric-dependent PBE0 edges for the vibrating glass. The channel is two mirrored halves, whose backs are capped with hydrogen and face each other across a gap.", "check_against_measurements": {"summary": "Barriers for holes were compared with 18 photoemission values from three groups, mostly of simple oxides on GaN. A change of insulator within one group's values was 0.63 eV off, against 1.03 eV for predicting no change, but among the metal oxides alone it was hardly better than predicting no change. Barriers for electrons failed the same check (1.6 eV off, no better than no change), and oxynitrides, the interface's own dipole and the other properties are unchecked.", "properties": {"barrier for holes": {"bar": "missed, with an error in a change of 0.63 eV, where 0.5 was allowed and predicting no change gives 1.03", "least_change_taken_as_resolved": "0.65 eV"}}, "failed": {"barrier for electrons": "an error in a change of 1.63 eV, against a bar of 0.50 and 1.60 for predicting no change"}}, "known_limit": "Against 12 measured cases on GaN and SiC, ten of this method's conduction edges were within about 0.8 eV, as often high as low. MgO's was about 3 eV too low, and that of an oxide of Al and Ti 1.5 eV too high. So a change in the barrier for electrons between insulators was no better than predicting none.", "caveats": ["By our own rule, a cell is partly crystallised if its cations' strongest Bragg peak is over half a perfect crystal's. Glassy ones have 0.15 to 0.4 of it, and some lie between.", "The hybrid's gaps of these glasses can miss those of real films by about 2 eV either way. Silica's is 9.9 eV against a measured 8.9 (Afanas'ev and Stesmans, 2000), and MgO's barriers on GaN are 2.3 eV for holes and 0.1 for electrons, against a measured 1.2 and 2.8 (Supardan and colleagues, 2019)."], "quench_ps": 13.8, "partly_crystallised": false, "strongest_bragg_peak_of_the_cations": 0.218, "barriers_ev": {"electrons": 3.334, "holes": 0.537}, "r2scan_gap_at_one_k_point_ev": 0.956, "largest_force_left_ev_angstrom": 0.089, "structure_from_learned_potential": {"lattice_angstrom": [[9.567, 5.524, 0.0], [-9.567, 5.524, 0.0], [0.0, 0.0, 48.928]], "sites_fractional": [["Ga", 0.9937, 0.4956, 0.5699], ["Ga", 0.1718, 0.8402, 0.5749], ["Ga", 0.0011, 0.0036, 0.5734], ["Ga", 0.1664, 0.3375, 0.573], ["Ga", 0.3322, 0.6684, 0.5662], ["Ga", 0.3374, 0.1691, 0.573], ["Ga", 0.4984, 0.4997, 0.574], ["Ga", 0.6686, 0.836, 0.5733], ["Ga", 0.5025, 0.0071, 0.5699], ["Ga", 0.666, 0.3466, 0.5765], ["Ga", 0.8434, 0.6736, 0.572], ["Ga", 0.8309, 0.1673, 0.5762], ["N", 0.1637, 0.6671, 0.5608], ["N", 0.3341, 0.0017, 0.5587], ["N", 0.1692, 0.1713, 0.5613], ["N", 0.3357, 0.503, 0.5595], ["N", 0.5015, 0.8348, 0.5597], ["N", 0.5002, 0.3375, 0.56], ["N", 0.6687, 0.6678, 0.5619], ["N", 0.8323, 0.004, 0.5606], ["N", 0.6718, 0.1795, 0.5617], ["N", 0.8317, 0.5041, 0.5589], ["N", 0.0082, 0.841, 0.5596], ["N", 0.9971, 0.3291, 0.5599], ["Ga", 0.1647, 0.6675, 0.5196], ["Ga", 0.3326, 0.0001, 0.5197], ["Ga", 0.1672, 0.1667, 0.5208], ["Ga", 0.334, 0.4985, 0.5193], ["Ga", 0.5021, 0.8349, 0.5192], ["Ga", 0.5007, 0.3335, 0.5205], ["Ga", 0.6669, 0.6664, 0.5209], ["Ga", 0.8337, 0.0015, 0.5207], ["Ga", 0.6695, 0.1708, 0.5211], ["Ga", 0.8314, 0.4997, 0.5198], ["Ga", 0.0015, 0.8347, 0.5202], ["Ga", 0.999, 0.3312, 0.5202], ["N", 0.0, 0.5, 0.5073], ["N", 0.1667, 0.8333, 0.5073], ["N", 0.0, 0.0, 0.5073], ["N", 0.1667, 0.3333, 0.5073], ["N", 0.3333, 0.6667, 0.5073], ["N", 0.3333, 0.1667, 0.5073], ["N", 0.5, 0.5, 0.5073], ["N", 0.6667, 0.8333, 0.5073], ["N", 0.5, 0.0, 0.5073], ["N", 0.6667, 0.3333, 0.5073], ["N", 0.8333, 0.6667, 0.5073], ["N", 0.8333, 0.1667, 0.5073], ["Ga", 0.0, 0.5, 0.4673], ["Ga", 0.1667, 0.8333, 0.4673], ["Ga", 0.0, 0.0, 0.4673], ["Ga", 0.1667, 0.3333, 0.4673], ["Ga", 0.3333, 0.6667, 0.4673], ["Ga", 0.3333, 0.1667, 0.4673], ["Ga", 0.5, 0.5, 0.4673], ["Ga", 0.6667, 0.8333, 0.4673], ["Ga", 0.5, 0.0, 0.4673], ["Ga", 0.6667, 0.3333, 0.4673], ["Ga", 0.8333, 0.6667, 0.4673], ["Ga", 0.8333, 0.1667, 0.4673], ["N", 0.1667, 0.6667, 0.4542], ["N", 0.3333, 1.0, 0.4542], ["N", 0.1667, 0.1667, 0.4542], ["N", 0.3333, 0.5, 0.4542], ["N", 0.5, 0.8333, 0.4542], ["N", 0.5, 0.3333, 0.4542], ["N", 0.6667, 0.6667, 0.4542], ["N", 0.8333, 1.0, 0.4542], ["N", 0.6667, 0.1667, 0.4542], ["N", 0.8333, 0.5, 0.4542], ["N", 0.0, 0.8333, 0.4542], ["N", 1.0, 0.3333, 0.4542], ["Ga", 0.1667, 0.6667, 0.4142], ["Ga", 0.3333, 1.0, 0.4142], ["Ga", 0.1667, 0.1667, 0.4142], ["Ga", 0.3333, 0.5, 0.4142], ["Ga", 0.5, 0.8333, 0.4142], ["Ga", 0.5, 0.3333, 0.4142], ["Ga", 0.6667, 0.6667, 0.4142], ["Ga", 0.8333, 1.0, 0.4142], ["Ga", 0.6667, 0.1667, 0.4142], ["Ga", 0.8333, 0.5, 0.4142], ["Ga", 0.0, 0.8333, 0.4142], ["Ga", 1.0, 0.3333, 0.4142], ["N", 0.0, 0.5, 0.4011], ["N", 0.1667, 0.8333, 0.4011], ["N", 0.0, 0.0, 0.4011], ["N", 0.1667, 0.3333, 0.4011], ["N", 0.3333, 0.6667, 0.4011], ["N", 0.3333, 0.1667, 0.4011], ["N", 0.5, 0.5, 0.4011], ["N", 0.6667, 0.8333, 0.4011], ["N", 0.5, 0.0, 0.4011], ["N", 0.6667, 0.3333, 0.4011], ["N", 0.8333, 0.6667, 0.4011], ["N", 0.8333, 0.1667, 0.4011], ["Ga", 0.0, 0.5, 0.3611], ["Ga", 0.1667, 0.8333, 0.3611], ["Ga", 0.0, 0.0, 0.3611], ["Ga", 0.1667, 0.3333, 0.3611], ["Ga", 0.3333, 0.6667, 0.3611], ["Ga", 0.3333, 0.1667, 0.3611], ["Ga", 0.5, 0.5, 0.3611], ["Ga", 0.6667, 0.8333, 0.3611], ["Ga", 0.5, 0.0, 0.3611], ["Ga", 0.6667, 0.3333, 0.3611], ["Ga", 0.8333, 0.6667, 0.3611], ["Ga", 0.8333, 0.1667, 0.3611], ["N", 0.1667, 0.6667, 0.348], ["N", 0.3333, 1.0, 0.348], ["N", 0.1667, 0.1667, 0.348], ["N", 0.3333, 0.5, 0.348], ["N", 0.5, 0.8333, 0.348], ["N", 0.5, 0.3333, 0.348], ["N", 0.6667, 0.6667, 0.348], ["N", 0.8333, 1.0, 0.348], ["N", 0.6667, 0.1667, 0.348], ["N", 0.8333, 0.5, 0.348], ["N", 0.0, 0.8333, 0.348], ["N", 1.0, 0.3333, 0.348], ["H", 0.3333, 1.0, 0.3272], ["H", 0.1667, 0.1667, 0.3272], ["H", 0.3333, 0.5, 0.3272], ["H", 0.5, 0.8333, 0.3272], ["H", 0.6667, 0.6667, 0.3272], ["H", 0.6667, 0.1667, 0.3272], ["H", 0.8333, 0.5, 0.3272], ["H", 0.0, 0.8333, 0.3272], ["H", 1.0, 0.3333, 0.3272], ["Ga", 0.0018, 0.5044, 0.002], ["Ga", 0.1732, 0.8512, 0.9961], ["Ga", 0.0019, 0.0048, 0.9991], ["Ga", 0.1664, 0.3345, 0.0008], ["Ga", 0.3297, 0.6653, 0.9984], ["Ga", 0.3358, 0.1727, 0.0042], ["Ga", 0.5008, 0.5006, 0.0018], ["Ga", 0.6647, 0.8283, 0.9994], ["Ga", 0.4983, 0.9956, 0.0], ["Ga", 0.6672, 0.3305, 0.0018], ["Ga", 0.83, 0.6673, 0.9993], ["Ga", 0.8363, 0.1661, 0.0014], ["N", 0.1694, 0.6788, 0.0115], ["N", 0.337, 0.0047, 0.014], ["N", 0.164, 0.1688, 0.0148], ["N", 0.3326, 0.5007, 0.0129], ["N", 0.4985, 0.8273, 0.0125], ["N", 0.5051, 0.3374, 0.0144], ["N", 0.6674, 0.6667, 0.0144], ["N", 0.8316, 0.9953, 0.0127], ["N", 0.6673, 0.162, 0.0131], ["N", 0.8329, 0.5019, 0.0125], ["N", 0.9998, 0.8354, 0.0109], ["N", 0.9992, 0.3355, 0.0143], ["Ga", 0.1684, 0.6701, 0.0522], ["Ga", 0.3334, 0.9993, 0.0533], ["Ga", 0.1653, 0.1668, 0.0539], ["Ga", 0.333, 0.5004, 0.053], ["Ga", 0.4999, 0.8319, 0.0526], ["Ga", 0.501, 0.3343, 0.054], ["Ga", 0.6673, 0.6673, 0.0535], ["Ga", 0.8332, 0.9985, 0.0528], ["Ga", 0.6665, 0.1651, 0.0532], ["Ga", 0.8334, 0.5008, 0.053], ["Ga", 0.0008, 0.8339, 0.0519], ["Ga", 1.0, 0.3333, 0.0537], ["N", 0.0, 0.5, 0.0662], ["N", 0.1667, 0.8333, 0.0662], ["N", 0.0, 0.0, 0.0662], ["N", 0.1667, 0.3333, 0.0662], ["N", 0.3333, 0.6667, 0.0662], ["N", 0.3333, 0.1667, 0.0662], ["N", 0.5, 0.5, 0.0662], ["N", 0.6667, 0.8333, 0.0662], ["N", 0.5, 0.0, 0.0662], ["N", 0.6667, 0.3333, 0.0662], ["N", 0.8333, 0.6667, 0.0662], ["N", 0.8333, 0.1667, 0.0662], ["Ga", 0.0, 0.5, 0.1062], ["Ga", 0.1667, 0.8333, 0.1062], ["Ga", 0.0, 0.0, 0.1062], ["Ga", 0.1667, 0.3333, 0.1062], ["Ga", 0.3333, 0.6667, 0.1062], ["Ga", 0.3333, 0.1667, 0.1062], ["Ga", 0.5, 0.5, 0.1062], ["Ga", 0.6667, 0.8333, 0.1062], ["Ga", 0.5, 0.0, 0.1062], ["Ga", 0.6667, 0.3333, 0.1062], ["Ga", 0.8333, 0.6667, 0.1062], ["Ga", 0.8333, 0.1667, 0.1062], ["N", 0.1667, 0.6667, 0.1192], ["N", 0.3333, 1.0, 0.1192], ["N", 0.1667, 0.1667, 0.1192], ["N", 0.3333, 0.5, 0.1192], ["N", 0.5, 0.8333, 0.1192], ["N", 0.5, 0.3333, 0.1192], ["N", 0.6667, 0.6667, 0.1192], ["N", 0.8333, 1.0, 0.1192], ["N", 0.6667, 0.1667, 0.1192], ["N", 0.8333, 0.5, 0.1192], ["N", 0.0, 0.8333, 0.1192], ["N", 1.0, 0.3333, 0.1192], ["Ga", 0.1667, 0.6667, 0.1592], ["Ga", 0.3333, 1.0, 0.1592], ["Ga", 0.1667, 0.1667, 0.1592], ["Ga", 0.3333, 0.5, 0.1592], ["Ga", 0.5, 0.8333, 0.1592], ["Ga", 0.5, 0.3333, 0.1592], ["Ga", 0.6667, 0.6667, 0.1592], ["Ga", 0.8333, 1.0, 0.1592], ["Ga", 0.6667, 0.1667, 0.1592], ["Ga", 0.8333, 0.5, 0.1592], ["Ga", 0.0, 0.8333, 0.1592], ["Ga", 1.0, 0.3333, 0.1592], ["N", 0.0, 0.5, 0.1723], ["N", 0.1667, 0.8333, 0.1723], ["N", 0.0, 0.0, 0.1723], ["N", 0.1667, 0.3333, 0.1723], ["N", 0.3333, 0.6667, 0.1723], ["N", 0.3333, 0.1667, 0.1723], ["N", 0.5, 0.5, 0.1723], ["N", 0.6667, 0.8333, 0.1723], ["N", 0.5, 0.0, 0.1723], ["N", 0.6667, 0.3333, 0.1723], ["N", 0.8333, 0.6667, 0.1723], ["N", 0.8333, 0.1667, 0.1723], ["Ga", 0.0, 0.5, 0.2123], ["Ga", 0.1667, 0.8333, 0.2123], ["Ga", 0.0, 0.0, 0.2123], ["Ga", 0.1667, 0.3333, 0.2123], ["Ga", 0.3333, 0.6667, 0.2123], ["Ga", 0.3333, 0.1667, 0.2123], ["Ga", 0.5, 0.5, 0.2123], ["Ga", 0.6667, 0.8333, 0.2123], ["Ga", 0.5, 0.0, 0.2123], ["Ga", 0.6667, 0.3333, 0.2123], ["Ga", 0.8333, 0.6667, 0.2123], ["Ga", 0.8333, 0.1667, 0.2123], ["N", 0.1667, 0.6667, 0.2254], ["N", 0.3333, 1.0, 0.2254], ["N", 0.1667, 0.1667, 0.2254], ["N", 0.3333, 0.5, 0.2254], ["N", 0.5, 0.8333, 0.2254], ["N", 0.5, 0.3333, 0.2254], ["N", 0.6667, 0.6667, 0.2254], ["N", 0.8333, 1.0, 0.2254], ["N", 0.6667, 0.1667, 0.2254], ["N", 0.8333, 0.5, 0.2254], ["N", 0.0, 0.8333, 0.2254], ["N", 1.0, 0.3333, 0.2254], ["H", 0.3333, 1.0, 0.2463], ["H", 0.1667, 0.1667, 0.2463], ["H", 0.3333, 0.5, 0.2463], ["H", 0.5, 0.8333, 0.2463], ["H", 0.6667, 0.6667, 0.2463], ["H", 0.6667, 0.1667, 0.2463], ["H", 0.8333, 0.5, 0.2463], ["H", 0.0, 0.8333, 0.2463], ["H", 1.0, 0.3333, 0.2463], ["O", 0.9928, 0.1848, 0.9195], ["O", 0.6523, 0.3993, 0.9215], ["O", 0.1234, 0.6277, 0.7654], ["P", 0.7036, 0.244, 0.6747], ["Hf", 0.4178, 0.7944, 0.872], ["P", 0.0081, 0.1824, 0.9505], ["O", 0.1658, 0.7863, 0.6837], ["N", 0.704, 0.7604, 0.7641], ["P", 0.5371, 0.666, 0.7713], ["O", 0.903, 0.7059, 0.609], ["N", 0.2052, 0.3669, 0.7902], ["O", 0.8206, 0.9443, 0.8544], ["Hf", 0.2382, 0.5622, 0.7866], ["Hf", 0.0134, 0.1245, 0.8604], ["N", 0.9877, 0.6548, 0.8478], ["O", 0.1397, 0.5691, 0.8214], ["N", 0.6758, 0.4205, 0.6128], ["P", 0.3707, 0.5614, 0.7175], ["O", 0.1304, 0.7779, 0.8049], ["N", 0.3214, 0.3962, 0.8408], ["O", 0.8107, 0.3036, 0.9266], ["O", 0.6481, 0.3432, 0.7834], ["O", 0.3703, 0.1573, 0.609], ["N", 0.4389, 0.7022, 0.7879], ["P", 0.2689, 0.4223, 0.8693], ["O", 0.102, 0.3585, 0.6703], ["O", 0.3539, 0.8451, 0.9037], ["Hf", 0.9503, 0.3273, 0.8975], ["Hf", 0.6301, 0.9719, 0.6356], ["Hf", 0.849, 0.0342, 0.6925], ["O", 0.3384, 0.5699, 0.6448], ["O", 0.8316, 0.1624, 0.6159], ["O", 0.27, 0.3077, 0.6479], ["P", 0.6686, 0.281, 0.9346], ["N", 0.0508, 0.0647, 0.9594], ["O", 0.2779, 0.6077, 0.9608], ["P", 0.3039, 0.2077, 0.8944], ["P", 0.1217, 0.8936, 0.6779], ["Hf", 0.9899, 0.346, 0.6338], ["N", 0.2283, 0.2282, 0.6964], ["O", 0.0161, 0.4984, 0.9644], ["O", 0.3221, 0.201, 0.9675], ["P", 0.0477, 0.7047, 0.776], ["O", 0.211, 0.1319, 0.7453], ["Hf", 0.8453, 0.8365, 0.633], ["N", 0.5042, 0.6737, 0.7353], ["O", 0.5891, 0.9573, 0.8497], ["N", 0.6619, 0.3177, 0.6955], ["O", 0.4629, 0.9444, 0.9645], ["O", 0.6543, 0.2895, 0.9651], ["N", 0.4592, 0.4715, 0.6138], ["N", 0.2653, 0.1056, 0.9207], ["O", 0.9359, 0.4518, 0.606], ["P", 0.3112, 0.4409, 0.6286], ["O", 0.0932, 0.1659, 0.8242], ["O", 0.8685, 0.1433, 0.9644], ["O", 0.1084, 0.9582, 0.7057], ["P", 0.6509, 0.6498, 0.9519], ["O", 0.9774, 0.8236, 0.6634], ["O", 0.0678, 0.5656, 0.6478], ["O", 0.0436, 0.8076, 0.7582], ["O", 0.8159, 0.129, 0.8772], ["O", 0.6239, 0.8664, 0.8904], ["P", 0.8493, 0.5215, 0.8555], ["O", 0.8244, 0.3522, 0.6549], ["Hf", 0.3449, 0.3278, 0.7641], ["P", 0.7099, 0.9723, 0.868], ["P", 0.6763, 0.7345, 0.7321], ["Hf", 0.8754, 0.5488, 0.6332], ["O", 0.5227, 0.5202, 0.9642], ["O", 0.2606, 0.7888, 0.8479], ["O", 0.2221, 0.8545, 0.611], ["O", 0.7054, 0.6095, 0.6437], ["O", 0.2753, 0.4567, 0.7395], ["O", 0.4503, 0.2441, 0.8841], ["P", 0.1272, 0.6948, 0.8317], ["P", 0.2031, 0.0742, 0.9516], ["O", 0.7323, 0.5429, 0.8677], ["O", 0.7876, 0.6547, 0.9615], ["O", 0.1789, 0.1199, 0.8749], ["O", 0.2349, 0.012, 0.6611], ["O", 0.9743, 0.982, 0.6101], ["O", 0.0173, 0.1152, 0.6637], ["Hf", 0.5658, 0.4293, 0.7014], ["O", 0.737, 0.8665, 0.7141], ["N", 0.1978, 0.9296, 0.9592], ["O", 0.3275, 0.2387, 0.802], ["O", 0.673, 0.8412, 0.6114], ["O", 0.6551, 0.7854, 0.9615], ["O", 0.5213, 0.0023, 0.6069], ["O", 0.4253, 0.5071, 0.6949], ["O", 0.5559, 0.1428, 0.923], ["P", 0.2394, 0.297, 0.8155], ["O", 0.8684, 0.4188, 0.8732], ["O", 0.9952, 0.092, 0.7214], ["N", 0.3363, 0.3738, 0.8953], ["O", 0.5059, 0.5148, 0.7772], ["O", 0.112, 0.4787, 0.9205], ["Hf", 0.3655, 0.0131, 0.6312], ["O", 0.7653, 0.4256, 0.8286], ["P", 0.1367, 0.4856, 0.9514], ["P", 0.5835, 0.4616, 0.632], ["Hf", 0.2575, 0.6789, 0.666], ["O", 0.3381, 0.5847, 0.8738], ["O", 0.2943, 0.6298, 0.7032], ["Hf", 0.5687, 0.4618, 0.8946], ["O", 0.5195, 0.3788, 0.6577], ["O", 0.6311, 0.6289, 0.9206], ["O", 0.7557, 0.9194, 0.6589], ["O", 0.5931, 0.1299, 0.6546], ["O", 0.7015, 0.6274, 0.7163], ["O", 0.4279, 0.8541, 0.6518], ["O", 0.4712, 0.3437, 0.7341], ["Hf", 0.3747, 0.9721, 0.9334], ["P", 0.1413, 0.109, 0.7182], ["N", 0.1738, 0.3896, 0.6102], ["P", 0.7698, 0.4538, 0.7971], ["P", 0.155, 0.2518, 0.6714], ["N", 0.0992, 0.334, 0.8707], ["N", 0.1314, 0.3383, 0.9614], ["O", 0.7737, 0.1588, 0.6865], ["N", 0.8964, 0.5808, 0.7868]]}, "structure_after_r2scan": {"lattice_angstrom": [[9.567, 5.524, 0.0], [-9.567, 5.524, 0.0], [0.0, 0.0, 48.928]], "sites_fractional": [["Ga", 0.994, 0.4968, 0.5704], ["Ga", 0.1721, 0.8379, 0.5749], ["Ga", 0.002, 0.0027, 0.5732], ["Ga", 0.1665, 0.3368, 0.5733], ["Ga", 0.3328, 0.6677, 0.567], ["Ga", 0.3376, 0.167, 0.5731], ["Ga", 0.4978, 0.4977, 0.5752], ["Ga", 0.6701, 0.8363, 0.5743], ["Ga", 0.5034, 0.0042, 0.5712], ["Ga", 0.6666, 0.3465, 0.5772], ["Ga", 0.8417, 0.6719, 0.5725], ["Ga", 0.8317, 0.1668, 0.5762], ["N", 0.1646, 0.6662, 0.5604], ["N", 0.3358, 0.0001, 0.559], ["N", 0.1701, 0.1709, 0.5611], ["N", 0.3366, 0.5024, 0.5597], ["N", 0.5028, 0.8336, 0.5599], ["N", 0.5005, 0.3368, 0.5604], ["N", 0.6675, 0.6667, 0.5623], ["N", 0.8332, 0.0035, 0.5605], ["N", 0.6711, 0.1778, 0.5621], ["N", 0.8316, 0.5034, 0.559], ["N", 0.0081, 0.8393, 0.5597], ["N", 0.9976, 0.3302, 0.5601], ["Ga", 0.165, 0.6674, 0.5198], ["Ga", 0.3331, 1.0, 0.52], ["Ga", 0.1673, 0.1668, 0.5209], ["Ga", 0.3343, 0.4986, 0.5197], ["Ga", 0.5022, 0.8348, 0.5196], ["Ga", 0.5009, 0.3338, 0.5209], ["Ga", 0.6665, 0.6662, 0.5213], ["Ga", 0.8336, 0.0014, 0.5209], ["Ga", 0.6691, 0.1705, 0.5216], ["Ga", 0.8313, 0.4998, 0.52], ["Ga", 0.0015, 0.8345, 0.5204], ["Ga", 0.9989, 0.3314, 0.5205], ["N", 0.0, 0.5, 0.5073], ["N", 0.1667, 0.8333, 0.5073], ["N", 0.0, 0.0, 0.5073], ["N", 0.1667, 0.3333, 0.5073], ["N", 0.3333, 0.6667, 0.5073], ["N", 0.3333, 0.1667, 0.5073], ["N", 0.5, 0.5, 0.5073], ["N", 0.6667, 0.8333, 0.5073], ["N", 0.5, 0.0, 0.5073], ["N", 0.6667, 0.3333, 0.5073], ["N", 0.8333, 0.6667, 0.5073], ["N", 0.8333, 0.1667, 0.5073], ["Ga", 0.0, 0.5, 0.4673], ["Ga", 0.1667, 0.8333, 0.4673], ["Ga", 0.0, 0.0, 0.4673], ["Ga", 0.1667, 0.3333, 0.4673], ["Ga", 0.3333, 0.6667, 0.4673], ["Ga", 0.3333, 0.1667, 0.4673], ["Ga", 0.5, 0.5, 0.4673], ["Ga", 0.6667, 0.8333, 0.4673], ["Ga", 0.5, 0.0, 0.4673], ["Ga", 0.6667, 0.3333, 0.4673], ["Ga", 0.8333, 0.6667, 0.4673], ["Ga", 0.8333, 0.1667, 0.4673], ["N", 0.1667, 0.6667, 0.4542], ["N", 0.3333, 1.0, 0.4542], ["N", 0.1667, 0.1667, 0.4542], ["N", 0.3333, 0.5, 0.4542], ["N", 0.5, 0.8333, 0.4542], ["N", 0.5, 0.3333, 0.4542], ["N", 0.6667, 0.6667, 0.4542], ["N", 0.8333, 1.0, 0.4542], ["N", 0.6667, 0.1667, 0.4542], ["N", 0.8333, 0.5, 0.4542], ["N", 0.0, 0.8333, 0.4542], ["N", 1.0, 0.3333, 0.4542], ["Ga", 0.1667, 0.6667, 0.4142], ["Ga", 0.3333, 1.0, 0.4142], ["Ga", 0.1667, 0.1667, 0.4142], ["Ga", 0.3333, 0.5, 0.4142], ["Ga", 0.5, 0.8333, 0.4142], ["Ga", 0.5, 0.3333, 0.4142], ["Ga", 0.6667, 0.6667, 0.4142], ["Ga", 0.8333, 1.0, 0.4142], ["Ga", 0.6667, 0.1667, 0.4142], ["Ga", 0.8333, 0.5, 0.4142], ["Ga", 0.0, 0.8333, 0.4142], ["Ga", 1.0, 0.3333, 0.4142], ["N", 0.0, 0.5, 0.4011], ["N", 0.1667, 0.8333, 0.4011], ["N", 0.0, 0.0, 0.4011], ["N", 0.1667, 0.3333, 0.4011], ["N", 0.3333, 0.6667, 0.4011], ["N", 0.3333, 0.1667, 0.4011], ["N", 0.5, 0.5, 0.4011], ["N", 0.6667, 0.8333, 0.4011], ["N", 0.5, 0.0, 0.4011], ["N", 0.6667, 0.3333, 0.4011], ["N", 0.8333, 0.6667, 0.4011], ["N", 0.8333, 0.1667, 0.4011], ["Ga", 0.0, 0.5, 0.3611], ["Ga", 0.1667, 0.8333, 0.3611], ["Ga", 0.0, 0.0, 0.3611], ["Ga", 0.1667, 0.3333, 0.3611], ["Ga", 0.3333, 0.6667, 0.3611], ["Ga", 0.3333, 0.1667, 0.3611], ["Ga", 0.5, 0.5, 0.3611], ["Ga", 0.6667, 0.8333, 0.3611], ["Ga", 0.5, 0.0, 0.3611], ["Ga", 0.6667, 0.3333, 0.3611], ["Ga", 0.8333, 0.6667, 0.3611], ["Ga", 0.8333, 0.1667, 0.3611], ["N", 0.1667, 0.6667, 0.348], ["N", 0.3333, 1.0, 0.348], ["N", 0.1667, 0.1667, 0.348], ["N", 0.3333, 0.5, 0.348], ["N", 0.5, 0.8333, 0.348], ["N", 0.5, 0.3333, 0.348], ["N", 0.6667, 0.6667, 0.348], ["N", 0.8333, 1.0, 0.348], ["N", 0.6667, 0.1667, 0.348], ["N", 0.8333, 0.5, 0.348], ["N", 0.0, 0.8333, 0.348], ["N", 1.0, 0.3333, 0.348], ["H", 0.3333, 1.0, 0.3272], ["H", 0.1667, 0.1667, 0.3272], ["H", 0.3333, 0.5, 0.3272], ["H", 0.5, 0.8333, 0.3272], ["H", 0.6667, 0.6667, 0.3272], ["H", 0.6667, 0.1667, 0.3272], ["H", 0.8333, 0.5, 0.3272], ["H", 0.0, 0.8333, 0.3272], ["H", 1.0, 0.3333, 0.3272], ["Ga", 0.9998, 0.5008, 0.0017], ["Ga", 0.1706, 0.8465, 0.9962], ["Ga", 0.0001, 0.0013, 0.9991], ["Ga", 0.1642, 0.3311, 0.0005], ["Ga", 0.3275, 0.6624, 0.9978], ["Ga", 0.3335, 0.1691, 0.0039], ["Ga", 0.4985, 0.4974, 0.0018], ["Ga", 0.6626, 0.8244, 0.999], ["Ga", 0.4956, 0.9919, 0.9999], ["Ga", 0.6653, 0.3272, 0.0012], ["Ga", 0.8275, 0.6637, 0.9991], ["Ga", 0.8346, 0.1627, 0.0013], ["N", 0.1676, 0.6752, 0.0115], ["N", 0.3349, 0.0017, 0.0141], ["N", 0.1625, 0.1664, 0.0148], ["N", 0.3304, 0.4981, 0.0128], ["N", 0.4969, 0.8238, 0.0124], ["N", 0.5032, 0.334, 0.0142], ["N", 0.6654, 0.6637, 0.0144], ["N", 0.8297, 0.9915, 0.0127], ["N", 0.6656, 0.159, 0.013], ["N", 0.8311, 0.4987, 0.0123], ["N", 0.9972, 0.8318, 0.0111], ["N", 0.9976, 0.3325, 0.0144], ["Ga", 0.1681, 0.6696, 0.052], ["Ga", 0.3332, 0.9991, 0.0532], ["Ga", 0.1652, 0.1668, 0.0538], ["Ga", 0.3326, 0.5001, 0.0528], ["Ga", 0.4997, 0.8313, 0.0524], ["Ga", 0.5008, 0.3339, 0.0537], ["Ga", 0.6671, 0.6671, 0.0534], ["Ga", 0.8328, 0.9979, 0.0527], ["Ga", 0.6662, 0.1648, 0.053], ["Ga", 0.8331, 0.5005, 0.0528], ["Ga", 0.0002, 0.8333, 0.0519], ["Ga", 0.9998, 0.333, 0.0536], ["N", 0.0, 0.5, 0.0662], ["N", 0.1667, 0.8333, 0.0662], ["N", 0.0, 0.0, 0.0662], ["N", 0.1667, 0.3333, 0.0662], ["N", 0.3333, 0.6667, 0.0662], ["N", 0.3333, 0.1667, 0.0662], ["N", 0.5, 0.5, 0.0662], ["N", 0.6667, 0.8333, 0.0662], ["N", 0.5, 0.0, 0.0662], ["N", 0.6667, 0.3333, 0.0662], ["N", 0.8333, 0.6667, 0.0662], ["N", 0.8333, 0.1667, 0.0662], ["Ga", 0.0, 0.5, 0.1062], ["Ga", 0.1667, 0.8333, 0.1062], ["Ga", 0.0, 0.0, 0.1062], ["Ga", 0.1667, 0.3333, 0.1062], ["Ga", 0.3333, 0.6667, 0.1062], ["Ga", 0.3333, 0.1667, 0.1062], ["Ga", 0.5, 0.5, 0.1062], ["Ga", 0.6667, 0.8333, 0.1062], ["Ga", 0.5, 0.0, 0.1062], ["Ga", 0.6667, 0.3333, 0.1062], ["Ga", 0.8333, 0.6667, 0.1062], ["Ga", 0.8333, 0.1667, 0.1062], ["N", 0.1667, 0.6667, 0.1192], ["N", 0.3333, 1.0, 0.1192], ["N", 0.1667, 0.1667, 0.1192], ["N", 0.3333, 0.5, 0.1192], ["N", 0.5, 0.8333, 0.1192], ["N", 0.5, 0.3333, 0.1192], ["N", 0.6667, 0.6667, 0.1192], ["N", 0.8333, 1.0, 0.1192], ["N", 0.6667, 0.1667, 0.1192], ["N", 0.8333, 0.5, 0.1192], ["N", 0.0, 0.8333, 0.1192], ["N", 1.0, 0.3333, 0.1192], ["Ga", 0.1667, 0.6667, 0.1592], ["Ga", 0.3333, 1.0, 0.1592], ["Ga", 0.1667, 0.1667, 0.1592], ["Ga", 0.3333, 0.5, 0.1592], ["Ga", 0.5, 0.8333, 0.1592], ["Ga", 0.5, 0.3333, 0.1592], ["Ga", 0.6667, 0.6667, 0.1592], ["Ga", 0.8333, 1.0, 0.1592], ["Ga", 0.6667, 0.1667, 0.1592], ["Ga", 0.8333, 0.5, 0.1592], ["Ga", 0.0, 0.8333, 0.1592], ["Ga", 1.0, 0.3333, 0.1592], ["N", 0.0, 0.5, 0.1723], ["N", 0.1667, 0.8333, 0.1723], ["N", 0.0, 0.0, 0.1723], ["N", 0.1667, 0.3333, 0.1723], ["N", 0.3333, 0.6667, 0.1723], ["N", 0.3333, 0.1667, 0.1723], ["N", 0.5, 0.5, 0.1723], ["N", 0.6667, 0.8333, 0.1723], ["N", 0.5, 0.0, 0.1723], ["N", 0.6667, 0.3333, 0.1723], ["N", 0.8333, 0.6667, 0.1723], ["N", 0.8333, 0.1667, 0.1723], ["Ga", 0.0, 0.5, 0.2123], ["Ga", 0.1667, 0.8333, 0.2123], ["Ga", 0.0, 0.0, 0.2123], ["Ga", 0.1667, 0.3333, 0.2123], ["Ga", 0.3333, 0.6667, 0.2123], ["Ga", 0.3333, 0.1667, 0.2123], ["Ga", 0.5, 0.5, 0.2123], ["Ga", 0.6667, 0.8333, 0.2123], ["Ga", 0.5, 0.0, 0.2123], ["Ga", 0.6667, 0.3333, 0.2123], ["Ga", 0.8333, 0.6667, 0.2123], ["Ga", 0.8333, 0.1667, 0.2123], ["N", 0.1667, 0.6667, 0.2254], ["N", 0.3333, 1.0, 0.2254], ["N", 0.1667, 0.1667, 0.2254], ["N", 0.3333, 0.5, 0.2254], ["N", 0.5, 0.8333, 0.2254], ["N", 0.5, 0.3333, 0.2254], ["N", 0.6667, 0.6667, 0.2254], ["N", 0.8333, 1.0, 0.2254], ["N", 0.6667, 0.1667, 0.2254], ["N", 0.8333, 0.5, 0.2254], ["N", 0.0, 0.8333, 0.2254], ["N", 1.0, 0.3333, 0.2254], ["H", 0.3333, 1.0, 0.2463], ["H", 0.1667, 0.1667, 0.2463], ["H", 0.3333, 0.5, 0.2463], ["H", 0.5, 0.8333, 0.2463], ["H", 0.6667, 0.6667, 0.2463], ["H", 0.6667, 0.1667, 0.2463], ["H", 0.8333, 0.5, 0.2463], ["H", 0.0, 0.8333, 0.2463], ["H", 1.0, 0.3333, 0.2463], ["O", 0.988, 0.1747, 0.9198], ["O", 0.6509, 0.3887, 0.9206], ["O", 0.1242, 0.6132, 0.7665], ["P", 0.6924, 0.2355, 0.6718], ["Hf", 0.413, 0.7798, 0.8725], ["P", 0.004, 0.1741, 0.9506], ["O", 0.1713, 0.7736, 0.687], ["N", 0.697, 0.7465, 0.765], ["P", 0.5313, 0.646, 0.7721], ["O", 0.8983, 0.7085, 0.6091], ["N", 0.2042, 0.3522, 0.79], ["O", 0.8134, 0.9297, 0.8546], ["Hf", 0.2327, 0.5458, 0.7893], ["Hf", 0.0079, 0.1089, 0.8598], ["N", 0.9833, 0.6487, 0.8483], ["O", 0.1331, 0.5548, 0.8236], ["N", 0.6809, 0.426, 0.6127], ["P", 0.3686, 0.5388, 0.7177], ["O", 0.1327, 0.7657, 0.8055], ["N", 0.3187, 0.3789, 0.841], ["O", 0.8055, 0.2887, 0.9266], ["O", 0.6569, 0.3235, 0.783], ["O", 0.3676, 0.1506, 0.6089], ["N", 0.4346, 0.6797, 0.7899], ["P", 0.2644, 0.4071, 0.869], ["O", 0.0689, 0.303, 0.6684], ["O", 0.3496, 0.8294, 0.9045], ["Hf", 0.9447, 0.3144, 0.8967], ["Hf", 0.631, 0.9709, 0.6386], ["Hf", 0.8375, 0.0175, 0.6923], ["O", 0.3248, 0.5424, 0.6486], ["O", 0.8372, 0.169, 0.6152], ["O", 0.2555, 0.2791, 0.6458], ["P", 0.6651, 0.2707, 0.9344], ["N", 0.0478, 0.0576, 0.9599], ["O", 0.2717, 0.6001, 0.9607], ["P", 0.2984, 0.1947, 0.8943], ["P", 0.1179, 0.87, 0.6785], ["Hf", 0.9891, 0.3493, 0.6335], ["N", 0.2204, 0.2036, 0.6945], ["O", 0.0113, 0.4908, 0.9643], ["O", 0.3177, 0.1897, 0.9672], ["P", 0.0499, 0.6927, 0.7764], ["O", 0.2032, 0.1136, 0.744], ["Hf", 0.8571, 0.8453, 0.6336], ["N", 0.4976, 0.6549, 0.7361], ["O", 0.5832, 0.9439, 0.8499], ["N", 0.6625, 0.298, 0.6966], ["O", 0.4544, 0.933, 0.9649], ["O", 0.6511, 0.2839, 0.9648], ["N", 0.4574, 0.4662, 0.615], ["N", 0.2604, 0.0924, 0.9207], ["O", 0.948, 0.4698, 0.6068], ["P", 0.3052, 0.425, 0.6295], ["O", 0.0905, 0.1521, 0.8242], ["O", 0.8653, 0.1356, 0.9648], ["O", 0.0896, 0.9342, 0.7048], ["P", 0.6453, 0.6403, 0.9515], ["O", 0.9778, 0.7849, 0.662], ["O", 0.0704, 0.5585, 0.6505], ["O", 0.052, 0.7992, 0.7587], ["O", 0.8108, 0.1169, 0.8769], ["O", 0.6202, 0.8554, 0.8909], ["P", 0.8456, 0.5121, 0.8553], ["O", 0.8183, 0.3512, 0.6539], ["Hf", 0.3415, 0.3088, 0.7636], ["P", 0.7041, 0.9595, 0.8681], ["P", 0.6699, 0.7214, 0.733], ["Hf", 0.8837, 0.561, 0.6352], ["O", 0.5179, 0.5112, 0.9643], ["O", 0.2564, 0.7774, 0.8492], ["O", 0.2214, 0.8458, 0.6107], ["O", 0.7069, 0.6045, 0.6455], ["O", 0.2729, 0.4297, 0.7387], ["O", 0.4448, 0.2302, 0.8842], ["P", 0.1233, 0.6841, 0.8328], ["P", 0.1983, 0.063, 0.9514], ["O", 0.727, 0.5312, 0.8677], ["O", 0.7826, 0.6472, 0.9615], ["O", 0.1726, 0.1056, 0.8751], ["O", 0.2283, 0.9888, 0.6613], ["O", 0.9839, 0.9882, 0.61], ["O", 0.0066, 0.0626, 0.6633], ["Hf", 0.5702, 0.4171, 0.7022], ["O", 0.7286, 0.8565, 0.7155], ["N", 0.1908, 0.918, 0.9594], ["O", 0.3239, 0.2219, 0.8018], ["O", 0.6848, 0.8486, 0.6121], ["O", 0.649, 0.7758, 0.9613], ["O", 0.5186, 0.9872, 0.6079], ["O", 0.4283, 0.4905, 0.6951], ["O", 0.5494, 0.1312, 0.9238], ["P", 0.2373, 0.2812, 0.8153], ["O", 0.8667, 0.4112, 0.8734], ["O", 0.9886, 0.0799, 0.7201], ["N", 0.3296, 0.3593, 0.8956], ["O", 0.5039, 0.4952, 0.7766], ["O", 0.105, 0.4681, 0.9203], ["Hf", 0.3647, 0.008, 0.6309], ["O", 0.7655, 0.4168, 0.8286], ["P", 0.1311, 0.4771, 0.9511], ["P", 0.5865, 0.4591, 0.633], ["Hf", 0.2619, 0.6703, 0.6681], ["O", 0.3344, 0.5701, 0.8734], ["O", 0.2892, 0.6053, 0.7038], ["Hf", 0.5634, 0.4492, 0.8942], ["O", 0.5206, 0.3709, 0.6581], ["O", 0.6255, 0.6169, 0.9204], ["O", 0.7435, 0.894, 0.6605], ["O", 0.577, 0.1345, 0.6508], ["O", 0.7012, 0.6188, 0.717], ["O", 0.4321, 0.8463, 0.6538], ["O", 0.4696, 0.3246, 0.7335], ["Hf", 0.3686, 0.9594, 0.9333], ["P", 0.1323, 0.0898, 0.7171], ["N", 0.174, 0.3881, 0.6102], ["P", 0.7736, 0.44, 0.7966], ["P", 0.1394, 0.211, 0.669], ["N", 0.0942, 0.3186, 0.8705], ["N", 0.1266, 0.3308, 0.9614], ["O", 0.7483, 0.1236, 0.6768], ["N", 0.8966, 0.571, 0.7865]]}, "definitions": "The barrier for holes is the channel's valence edge less the insulator's, and that for electrons is the insulator's conduction edge less the channel's. By our own rule, the glass's valence edge passes over one filled level for every 20 anions, which in oxides usually puts it 0.2 to 0.7 eV under the highest, and with nitrogen can put it further. Its conduction edge passes over up to as many empty levels that are spread over fewer than ten atoms.", "run_times": ["r²SCAN and HSE06 on the channel's crystal (4 atoms): 11 s on 16 vCPUs (Intel Xeon).", "melt, quench and vibrations of the glass with PET-MAD, 6 runs (108 atoms): 2,049 to 2,199 s each on 4 vCPUs (AMD EPYC).", "r²SCAN relaxation of the glass in the DFT code, 5 runs (108 atoms): 284 to 940 s each on 16 vCPUs (Intel Xeon).", "levels of the glass in the DFT code, once with HSE06 and twice with dielectric-dependent PBE0, 5 runs (108 atoms): 391 to 708 s each on 16 vCPUs (AMD EPYC, Intel Xeon).", "r²SCAN relaxation of the glass in the DFT code, with no result: 1,705 s on 16 vCPUs (Intel Xeon).", "melt and quench of the insulator on the channel with PET-MAD, 10 runs (290 atoms): 586 to 1,503 s each on 16 vCPUs (AMD EPYC, Intel Xeon).", "r²SCAN relaxation of the stack in the DFT code, 10 runs (380 atoms): 399 to 1,346 s each on 16 vCPUs (AMD EPYC, Intel Xeon)."]}